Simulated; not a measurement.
{"formula": "Sn2Ta2O7", "space_group": "Fd-3m", "property": "band gap under pressure", "method": {"name": "r²SCAN, from cells of slightly less and more volume with the shape and atoms relaxed, at 0 K", "program": "dft", "known_error": "In our tests of r²SCAN on nine mostly stiff crystals without moments, the gap's dE/d ln V was on average 1.0 eV from the measured one and its dE/dP 7 meV per GPa, though a soft crystal's error per GPa can be many times that."}, "notes": ["The slopes leave out spin–orbit coupling, which can change them.", "The remaining notes are on the crystal's structure and ground state.", "The gap in r²SCAN is typically 20 to 30% too narrow, by our tests."], "values": {"gap_slope_with_pressure_meV_per_GPa": -18.1, "gap_slope_with_log_volume_eV": 3.01, "least_direct_gap_slope_with_log_volume_eV": 2.44, "hydrostatic_bulk_modulus_GPa": 166}, "structure": {"origin_choice": 2, "cell": {"a": 10.629}, "sites": [["Sn", "16c", 0, 0, 0], ["Ta", "16d", 0.5, 0.5, 0.5], ["O", "8a", 0.125, 0.125, 0.125], ["O", "48f", 0.4377, 0.125, 0.125]], "relaxed_in": "r²SCAN", "starting_structure": "a calculated one from the Materials Project"}, "ground_state": {"method": "r²SCAN", "program": "dft", "energy_above_hull_meV_per_atom": 137, "band_gap_eV": 1.65, "band_gap_with_spin_orbit_eV": 1.6, "magnetic_order": "none"}, "notes_on_the_results": {"notes": ["With 2% less and more volume (steps of 0.02 in ln V), and the shape and atoms relaxed, the pressure changes by +3.43 and −3.21 GPa, which is a bulk modulus of 166 GPa.", "The r²SCAN gap changes by −62 meV when squeezed and by +58 meV when stretched, so dE/d ln V is 3.01 eV and dE/dP is −18.1 meV per GPa.", "The least direct gap changes by −51 meV when squeezed and by +47 meV when stretched, so its dE/d ln V is 2.44 eV and its dE/dP is −14.7 meV per GPa."]}, "run_times": {"this_property": ["r²SCAN relaxation in a fixed cell, 3 runs (22 atoms, 5×5×5 k-mesh): from 7 s (1 step) to 10 s (3 steps) on 16 vCPUs (AMD EPYC), summing to 26 s.", "r²SCAN single point with band energies, 3 runs (22 atoms, 3×3×3 k-mesh, bands at 9 k-points): 9 to 10 s each on 4 vCPUs (AMD EPYC), summing to 29 s.", "Together these used 8.9 vCPU-minutes."]}}